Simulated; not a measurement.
{"formula": "KNaHfS3", "space_group": "C2/m", "property": "band gap", "method": {"name": "HSE06, without phonons or spin–orbit coupling, but for the values that name the coupling", "program": "dft", "known_error": "In our tests on 150 semiconductors to which it gave 1 to 4 eV, HSE06 missed the measured gap by 0.3 eV on average, and was up to about 1 eV too narrow in ionic ones."}, "notes": ["HSE06's band edges were sought on its k-mesh, at points where the ground state's bands lie at or near their edges, and where its own levels pointed to a narrower gap. So a place that symmetry doesn't fix is usually taken from those bands, and is only rough.", "The change that spin–orbit coupling makes to the gap is from HSE06 made self-consistent with it.", "In our tests on 16 gaps under 4 eV, HSE06 with the coupling was 0.2 eV narrower than measured on average, and it can be 1 eV narrower in an ionic crystal.", "Coordinates of k are in the reciprocal axes of the conventional cell."], "structure": {"cell": {"a": 6.768, "b": 11.555, "c": 7.348, "beta": 106.55}, "sites": [["K", "4g", 0, 0.3451, 0], ["Na", "2a", 0, 0, 0], ["Na", "2d", 0, 0.5, 0.5], ["Hf", "4h", 0, 0.1685, 0.5], ["S", "4i", 0.1884, 0, 0.7077], ["S", "8j", 0.2471, 0.32, 0.7014]], "relaxed_in": "r²SCAN", "starting_structure": "a calculated one from the Open Quantum Materials Database"}, "values": {"band_gap_eV": 3.18, "gap_type": "indirect", "valence_top_at": "Γ", "conduction_bottom_at": "near k = (0.54, 0, −0.33)", "least_direct_gap_eV": 3.43, "least_direct_gap_at": "zone-boundary point k = (0, 1, 0)", "band_gap_with_spin_orbit_eV": 3.12, "least_direct_gap_with_spin_orbit_eV": 3.41}, "ground_state": {"method": "r²SCAN", "program": "dft", "energy_above_hull_meV_per_atom": 10, "band_gap_eV": 2.6, "band_gap_with_spin_orbit_eV": 2.55, "magnetic_order": "none"}, "run_times": {"this_property": ["HSE06 single point with band energies, 2 runs (12 atoms): 8 s (18 k-points, bands at 2 k-points) and 31 s (36 k-points, bands at 5 k-points) on 16 vCPUs.", "HSE06+SOC single point with band energies (12 atoms, 18 k-points, bands at 2 k-points): 88 s on 16 vCPUs (Intel Xeon).", "Together these used 34 vCPU-minutes."]}}